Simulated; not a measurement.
{"formula": "Ag3Sn2Ge3P6", "space_group": "I-43m", "property": "point defect", "of": {"defect": "P vacancy"}, "method": {"name": "r²SCAN supercell at one k-point, searched from several starting structures in PBEsol, corrected for its size, and set against HSE06's band edges", "program": "VASP 6.6.1, with our DFT code for the band edges and the permittivity, and pydefect 0.10.1 for the correction", "known_error": "This sort of defect wasn't checked systematically, but donors' levels deeper than 0.1 eV were 0.4 eV from measured ones on average, and anion vacancies' 0.6 eV; formation energies were 0.5 eV off for Schottky and Frenkel pairs, nearly all in halides, and a like calculation of neutral oxygen vacancies was 0.8 eV off."}, "notes": ["Charges from +3 to −3 were calculated, in a supercell of 56 atoms whose images lie 10.5 Å apart. There, at one mean-value k-point, away from Γ, VASP relaxed 14 defect structures with PBEsol, and then, with r²SCAN, the best at each charge that the defect held. A relaxation stops, often at its first step in the second functional, once it is predicted to gain under 4 meV more in the first or 8 meV in the second, and that gain is counted. One that runs out of steps may have up to 50 meV left. The size correction (after Kumagai and Oba) uses a static permittivity of 19.5, from our DFT code's perturbation theory with r²SCAN. That functional gives this crystal a direct gap of only 0.35 eV, so the permittivity is a rough one, from a coarse k-mesh that avoids the points of high symmetry."], "caution": "The crystal's structure or ground state is in some doubt; see the notes after the results.", "values": {"host_band_gap_eV": 0.5, "stable_charges": [0, -1, -2, -3], "transition_levels": [{"charges": "0/-1", "above_valence_band_eV": 0.02, "below_conduction_band_eV": 0.48, "kind": "shallow acceptor"}, {"charges": "-1/-2", "above_valence_band_eV": 0.09, "below_conduction_band_eV": 0.41, "kind": "shallow acceptor"}, {"charges": "-2/-3", "above_valence_band_eV": 0.21, "below_conduction_band_eV": 0.29, "kind": "shallow acceptor"}], "formation_energy_with_fermi_level_at_valence_band_top_eV": {"0": 1.68, "-1": 1.71, "-2": 1.8, "-3": 2.01}, "formation_energy_with_fermi_level_in_mid_gap_eV": 1.26, "growth_for_these_energies": {"favours_the_defect": "most", "chemical_potentials_from_elements_at_0_K_eV": {"P": -0.17}, "in_equilibrium_with": ["elemental Ag", "elemental Ge", "elemental Sn"]}, "opposite_growth": {"chemical_potentials_from_elements_at_0_K_eV": {"P": -0.04}, "in_equilibrium_with": ["solid Ag₃SnP₇ from the Materials Project", "solid GeP from the Materials Project", "solid SnP from our own calculations"], "adds_to_formation_energy_eV": 0.12}}, "structure": {"cell": {"a": 10.541}, "sites": [["Ag", "12e", 0.1941, 0, 0], ["Sn", "8c", 0.2064, 0.2064, 0.2064], ["Ge", "12d", 0.25, 0.5, 0], ["P", "24g", 0.1253, 0.1253, 0.6341]], "relaxed_in": "r²SCAN", "starting_structure": "a measured one from the Crystallography Open Database"}, "ground_state": {"method": "r²SCAN", "program": "our DFT code", "energy_above_hull_meV_per_atom": 0, "magnetic_order": "none"}, "notes_on_the_results": {"notes": ["Aligned by the mean electrostatic potential, HSE06's valence-band top lies 0.08 eV below r²SCAN's, and its conduction-band bottom 0.09 eV above r²SCAN's, whose gap is 0.33 eV with the supercell's settings. These values leave out spin–orbit coupling, which hardly changes the ground state's gap. Unless it is said below, a deep level stays put while those edges move, so its depth changes by that edge's shift.", "The level (0/−1) is shallow: no deeper state of its hole was found by a search that began in PBEsol, and a hydrogen-like model with a calculated band mass of 0.64 free-electron masses binds it by roughly 0.023 eV. The level (−1/−2) is shallow: no deeper state of its hole was found by a search that began in PBEsol, and a hydrogen-like model with a calculated band mass of 0.64 free-electron masses binds it by roughly 0.092 eV. The level (−2/−3) is shallow: no deeper state of its hole was found by a search that began in PBEsol, and a hydrogen-like model with a calculated band mass of 0.64 free-electron masses binds it by roughly 0.21 eV.", "At a charge of −3, its 2 nearest Ge (at first 2.34 Å away) move about 0.35 Å inwards, its nearest Ag (at first 2.60 Å away) moves about 0.05 Å outwards, and its nearest Sn (at first 2.62 Å away) moves about 0.55 Å inwards, and 3 atoms have between them formed 2 Ge–Sn bonds of 3.10 Å.", "The remaining notes are on the crystal's structure and ground state.", "The ground state's band edges weren't searched for again with spin–orbit coupling, so its gap with that may be too wide.", "In r²SCAN, a gap as narrow as this crystal's is often half the real one, or less."]}, "run_times": {"this_property": ["Our DFT code, r²SCAN single point (28 atoms, 3×3×3 k-mesh): 25 s on 4 vCPUs (AMD EPYC).", "Our DFT code, HSE06 single point with band energies (28 atoms, 3×3×3 k-mesh, bands at 4 k-points): 2.5 min on 32 vCPUs (AMD EPYC).", "Our DFT code, r²SCAN single point with band energies (28 atoms, 32 k-points, bands at 4 k-points): 43 s on 4 vCPUs (AMD EPYC).", "Our DFT code, r²SCAN DFPT permittivity and Born charges with their ground state (28 atoms, 3×3×3 k-mesh): 13 min on 16 vCPUs (AMD EPYC).", "Our DFT code, r²SCAN DFPT Γ-point phonons with their ground state (28 atoms, 3×3×3 k-mesh): 43 min on 16 vCPUs (AMD EPYC).", "pydefect, finite-size charge corrections, 15 runs: 2 to 3 s each on 4 vCPUs (AMD EPYC), summing to 42 s.", "Its runs, timed or not, include those on the perfect crystal, and any on an element, but not those behind its hull of competing phases."]}}